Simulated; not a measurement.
{"material": "amorphous SiO₂/largely crystalline HfO₂ with an oxide layer of 50% Lu and 50% Pm", "family": "dipole layers between amorphous silica and largely crystalline hafnia", "design": {"dopant": "Lu", "codopant": "Pm", "share": 50}, "added_cations_1e14_per_cm2": {"Lu": 3.63, "Pm": 3.63}, "method": "Learned potentials made this structure. NEP89 quenched the two films, and PET-MAD relaxed them, and then, with every mass set to 25 u, melted the middle of the stack at 5000 K, held it at 3200 K for 4.5 ps, cooled it to 1400 K in 9 ps and then to 100 K, and relaxed it. r²SCAN in our DFT code at 500 eV (PAW, Γ point, dipole correction) then relaxed it for up to 12 steps, towards 0.12 eV/Å. Atoms tagged 0 stayed where the potentials put them, and those tagged 2 moved as one body. The undoped stacks' and crystalline oxides' values were calculated beforehand in our DFT code, with the same PAW files. A threshold shift is the vacuum step of a blank, which is the same stack with a layer of HfO₂, less this stack's. The learned potential is poor for open 4f shells, so it melted La in place of Pm, and only the DFT relaxation tells the two apart. There Pm is trivalent, with its 4f electrons held in the core, so their levels are left out of the gap.", "check_against_measurements": "This method missed its check: for six elements, differences between mean shifts were 0.32 V off, where 0.25 was allowed and predicting no change gives 0.44. That supports a large change's direction, and not its size. The other quantities are unchecked. No measured shift was compared for Lu. No measured shift was compared for Pm.", "limits": "There is no silicon channel, gate metal or fixed charge, and the layer was put at the interface by hand. The potentials have no explicit long-range electrostatics. PET-MAD's energies favour large dipoles more than r²SCAN's do, so it probably exaggerates differences between layers. The slab's free faces can set its gap. The melt's height is fixed by an assumed volume for each oxide, which the added thickness mostly repeats.", "note": "This is one small glass. Its step scatters from glass to glass by 0.6 to 1.2 V, depending on the layer, so only the mean of many is a prediction. A state's shares are as our DFT code divides it among the atoms, and another division would give other shares.", "caution": "Some of these results are doubtful; see the notes after them.", "zero_of_the_shifts": "The blank only adds HfO₂ to HfO₂, which should shift nothing, yet its vacuum step lies 0.26 ± 0.05 V from that of the stack with no layer, for an unknown cause. So the zero of these shifts is unsure by about that much, and those from the blank were mostly more negative than the measured ones.", "threshold_shift_of_all_cells_V": {"mean": -0.48, "standard_error": 0.073, "cells": 127, "mean_from_the_stack_with_no_layer": -0.215}, "r2SCAN": {"vacuum_step_hafnia_less_silica_eV": 0.335, "slab_gap_eV": 3.615, "highest_filled_state_shares": {"O": 0.93, "Si": 0.02, "Hf": 0.03, "Pm": 0.01, "Lu": 0.01}, "lowest_empty_state_shares": {"O": 0.69, "Si": 0.29, "Hf": 0.0, "Pm": 0.02, "Lu": 0.0}, "threshold_shift_V": -2.012, "largest_force_left_eV_per_angstrom": 0.109, "dopants": {"Lu": {"effective_coordination_number": 5.55, "oxygen_bond_angstrom": 2.219, "share_of_its_oxygens_on_Si": 0.33, "share_of_its_oxygens_on_Hf": 0.71}, "Pm": {"effective_coordination_number": 5.67, "oxygen_bond_angstrom": 2.393, "share_of_its_oxygens_on_Si": 0.41, "share_of_its_oxygens_on_Hf": 0.55}}, "Si_O_Si_bridges": 43, "oxygens_on_one_Si": 10, "O_O_bonds": 0}, "structure_from_the_learned_potentials": {"cell_angstrom": [10.5, 10.5, 29.0], "elements": "O O O O Si O O Si Si Si O O Si O O O O Si Si O O O O O Si Si O Si O O O O O Si Si Si O Si Si Si Si O O O O O O Si O O O O O O O O O O Si Si Si O O Si O O Si O O O Si O O O Hf O O Hf O O O Hf O O Hf O Hf Hf O O O O Hf Hf Hf O O O Hf Hf O O O O O O O Hf Hf Hf Hf O O Hf Hf O O O O Hf O O Hf Hf O Hf O Hf O O O Hf O O O O O O Hf O O O O O O Pm Lu O Pm O O O O Lu O Lu O O O Lu O Pm O Pm", "tags": "01001011111001110110111010011010100000000111001001101010000100000110111021211212122221222112111221122222221111111222111112112112121212122222121111111111111111111111", "positions_angstrom": [[6.782, 2.084, 7.309], [8.642, 8.261, 10.703], [2.41, 1.189, 8.107], [6.141, 0.869, 5.07], [8.816, 8.553, 14.976], [6.708, 7.78, 6.338], [3.168, 8.892, 12.751], [0.047, 0.41, 11.384], [10.419, 5.615, 9.577], [4.809, 8.855, 12.918], [0.599, 4.203, 13.362], [4.824, 8.987, 5.191], [7.979, 6.825, 6.756], [5.311, 2.227, 11.74], [5.83, 4.899, 11.48], [0.635, 7.014, 9.937], [10.348, 5.186, 7.991], [2.499, 0.46, 9.533], [8.202, 7.159, 9.618], [9.706, 1.882, 7.712], [1.44, 0.835, 10.657], [8.532, 8.622, 13.325], [8.834, 5.721, 9.957], [5.014, 4.557, 7.507], [5.282, 0.798, 11.007], [10.426, 5.354, 6.376], [1.465, 5.712, 5.924], [0.627, 5.392, 12.278], [2.217, 9.379, 9.093], [2.702, 5.34, 8.202], [0.511, 4.673, 10.794], [10.083, 3.88, 5.82], [10.348, 1.265, 12.695], [9.359, 0.531, 8.546], [7.016, 2.098, 5.697], [4.957, 0.007, 5.798], [5.346, 5.989, 5.248], [6.513, 0.741, 8.166], [1.21, 9.049, 7.83], [5.143, 7.518, 5.858], [9.977, 2.309, 6.166], [6.63, 6.993, 9.842], [0.191, 9.268, 11.861], [0.948, 8.314, 17.78], [9.336, 6.486, 5.881], [7.905, 10.429, 8.185], [3.892, 0.437, 10.262], [2.366, 6.455, 7.075], [0.948, 1.643, 5.831], [5.507, 10.086, 12.05], [6.263, 0.964, 9.735], [7.331, 5.355, 6.945], [8.759, 7.033, 15.484], [8.602, 1.874, 5.357], [4.154, 3.68, 9.876], [1.222, 7.476, 7.62], [6.362, 3.542, 5.296], [3.753, 7.246, 6.721], [2.174, 0.802, 6.511], [5.602, 6.378, 10.891], [5.979, 4.816, 6.226], [10.334, 9.829, 8.105], [5.356, 10.391, 7.395], [4.13, 4.898, 8.823], [1.809, 9.721, 6.482], [10.052, 6.683, 12.508], [4.659, 3.692, 11.481], [3.577, 0.885, 5.69], [9.472, 0.669, 10.172], [5.089, 7.474, 11.946], [9.446, 8.158, 12.092], [8.545, 7.534, 8.076], [7.607, 5.671, 22.104], [9.716, 6.844, 20.202], [2.355, 6.79, 22.4], [2.278, 6.966, 20.297], [7.884, 9.667, 15.733], [9.357, 1.538, 22.402], [4.028, 7.394, 17.906], [7.605, 8.197, 21.912], [1.359, 6.267, 15.174], [4.105, 4.206, 23.5], [4.097, 2.95, 21.917], [5.856, 8.162, 23.863], [2.355, 1.541, 22.402], [7.802, 8.341, 18.862], [5.857, 6.788, 22.395], [4.104, 9.455, 23.498], [2.358, 5.356, 23.93], [1.775, 3.269, 15.614], [1.74, 0.804, 15.098], [0.602, 8.196, 21.914], [8.033, 9.986, 19.853], [1.089, 9.95, 16.546], [0.546, 1.282, 19.258], [5.858, 5.354, 23.924], [0.603, 2.947, 21.919], [5.281, 9.514, 19.315], [4.121, 7.944, 19.796], [5.856, 1.539, 22.4], [9.356, 2.911, 23.872], [2.353, 8.163, 23.87], [5.855, 0.103, 23.927], [2.356, 0.105, 23.928], [4.105, 0.424, 22.108], [7.605, 2.947, 21.916], [2.098, 0.731, 17.834], [7.627, 6.398, 19.408], [3.928, 0.496, 19.043], [0.475, 4.822, 19.676], [2.292, 6.808, 16.877], [2.654, 9.45, 19.702], [10.05, 9.82, 19.805], [0.605, 9.452, 23.499], [7.606, 9.451, 23.497], [9.356, 0.101, 23.929], [4.486, 0.305, 16.994], [7.465, 0.699, 18.478], [3.911, 2.675, 18.055], [0.483, 2.347, 14.304], [10.397, 9.1, 15.038], [7.606, 0.422, 22.11], [3.222, 1.882, 16.259], [4.051, 3.434, 19.926], [9.355, 8.16, 23.866], [0.77, 8.24, 19.761], [2.398, 4.44, 19.994], [7.607, 4.205, 23.497], [5.768, 4.317, 19.38], [9.355, 5.354, 23.926], [2.519, 8.578, 15.79], [0.606, 4.203, 23.503], [2.465, 1.62, 20.236], [5.855, 2.914, 23.868], [7.559, 3.144, 17.257], [0.606, 0.42, 22.109], [0.608, 5.669, 22.11], [2.354, 2.914, 23.874], [9.358, 6.788, 22.397], [4.097, 8.199, 21.914], [8.788, 4.643, 19.447], [4.105, 5.673, 22.109], [5.834, 6.86, 20.306], [0.285, 3.1, 18.696], [0.775, 5.709, 17.932], [2.606, 7.666, 10.778], [2.848, 4.664, 14.436], [5.447, 1.685, 20.192], [5.526, 4.426, 16.968], [1.997, 6.276, 12.534], [3.541, 4.008, 12.524], [4.352, 6.221, 9.796], [10.135, 0.592, 17.425], [1.544, 8.029, 14.029], [7.278, 5.994, 17.533], [8.321, 1.215, 16.578], [5.324, 8.696, 14.393], [9.18, 1.546, 20.305], [9.399, 2.637, 15.311], [7.493, 2.838, 19.462], [3.777, 5.68, 16.024], [5.7, 8.862, 16.686], [4.428, 3.073, 15.31], [9.306, 5.025, 16.566]]}, "structure_after_r2SCAN": {"cell_angstrom": [10.5, 10.5, 29.0], "elements": "O O O O Si O O Si Si Si O O Si O O O O Si Si O O O O O Si Si O Si O O O O O Si Si Si O Si Si Si Si O O O O O O Si O O O O O O O O O O Si Si Si O O Si O O Si O O O Si O O O Hf O O Hf O O O Hf O O Hf O Hf Hf O O O O Hf Hf Hf O O O Hf Hf O O O O O O O Hf Hf Hf Hf O O Hf Hf O O O O Hf O O Hf Hf O Hf O Hf O O O Hf O O O O O O Hf O O O O O O Pm Lu O Pm O O O O Lu O Lu O O O Lu O Pm O Pm", "tags": "01001011111001110110111010011010100000000111001001101010000100000110111021211212122221222112111221122222221111111222111112112112121212122222121111111111111111111111", "positions_angstrom": [[6.782, 2.084, 7.309], [8.636, 8.407, 10.611], [2.41, 1.189, 8.107], [6.141, 0.869, 5.07], [8.691, 8.776, 14.882], [6.708, 7.78, 6.338], [3.162, 9.0, 12.532], [0.007, 0.568, 11.375], [10.423, 5.698, 9.556], [4.779, 8.912, 12.861], [0.545, 4.454, 13.29], [4.824, 8.987, 5.191], [7.979, 6.825, 6.756], [5.242, 2.255, 11.762], [5.875, 4.906, 11.42], [0.674, 7.08, 9.902], [10.348, 5.186, 7.991], [2.487, 0.467, 9.544], [8.19, 7.234, 9.621], [9.706, 1.882, 7.712], [1.419, 0.902, 10.629], [8.361, 8.757, 13.226], [8.841, 5.814, 9.958], [5.014, 4.557, 7.507], [5.27, 0.837, 10.998], [10.426, 5.354, 6.376], [1.465, 5.712, 5.924], [0.571, 5.604, 12.186], [2.213, 9.379, 9.104], [2.702, 5.34, 8.202], [0.493, 4.759, 10.762], [10.083, 3.88, 5.82], [10.274, 1.515, 12.607], [9.359, 0.531, 8.546], [7.016, 2.098, 5.697], [4.957, 0.007, 5.798], [5.346, 5.989, 5.248], [6.513, 0.741, 8.166], [1.21, 9.049, 7.83], [5.143, 7.518, 5.858], [9.977, 2.309, 6.166], [6.62, 7.06, 9.849], [0.102, 9.445, 11.885], [0.762, 8.692, 17.549], [9.336, 6.486, 5.881], [7.905, 10.429, 8.185], [3.889, 0.458, 10.245], [2.366, 6.455, 7.075], [0.948, 1.643, 5.831], [5.55, 10.107, 11.999], [6.246, 1.025, 9.719], [7.331, 5.355, 6.945], [8.718, 7.278, 15.426], [8.602, 1.874, 5.357], [4.174, 3.672, 9.849], [1.222, 7.476, 7.62], [6.362, 3.542, 5.296], [3.753, 7.246, 6.721], [2.174, 0.802, 6.511], [5.608, 6.397, 10.886], [5.979, 4.816, 6.226], [10.334, 9.829, 8.105], [5.356, 10.391, 7.395], [4.13, 4.898, 8.823], [1.809, 9.721, 6.482], [9.982, 6.864, 12.416], [4.653, 3.742, 11.464], [3.577, 0.885, 5.69], [9.441, 0.745, 10.148], [5.05, 7.484, 11.926], [9.351, 8.332, 12.05], [8.545, 7.534, 8.076], [7.365, 6.136, 21.819], [9.44, 7.252, 19.926], [2.114, 7.255, 22.116], [2.015, 7.375, 20.009], [7.725, 9.901, 15.59], [9.116, 2.003, 22.117], [3.853, 7.895, 17.63], [7.363, 8.662, 21.627], [1.306, 6.608, 14.943], [3.864, 4.671, 23.216], [3.855, 3.415, 21.633], [5.614, 8.628, 23.579], [2.113, 2.006, 22.117], [7.442, 8.678, 18.533], [5.616, 7.254, 22.111], [3.863, 9.92, 23.214], [2.116, 5.821, 23.646], [1.696, 3.538, 15.467], [1.656, 1.091, 14.856], [0.361, 8.661, 21.63], [7.713, 10.281, 19.604], [0.95, 10.298, 16.324], [0.321, 1.697, 18.973], [5.617, 5.819, 23.64], [0.362, 3.412, 21.635], [5.093, 9.922, 19.166], [3.859, 8.36, 19.537], [5.615, 2.004, 22.116], [9.115, 3.376, 23.588], [2.111, 8.628, 23.585], [5.614, 0.568, 23.642], [2.115, 0.57, 23.644], [3.863, 0.889, 21.824], [7.363, 3.412, 21.632], [1.94, 1.116, 17.582], [7.307, 6.716, 19.108], [3.726, 0.89, 18.831], [0.292, 5.238, 19.437], [2.11, 7.157, 16.681], [2.415, 9.875, 19.468], [9.72, 10.194, 19.535], [0.364, 9.917, 23.214], [7.365, 9.916, 23.213], [9.115, 0.566, 23.644], [4.37, 0.61, 16.805], [7.253, 1.016, 18.208], [3.791, 3.04, 17.792], [0.367, 2.652, 14.219], [10.23, 9.419, 14.854], [7.365, 0.887, 21.826], [3.159, 2.156, 16.015], [3.855, 3.854, 19.643], [9.113, 8.625, 23.582], [0.486, 8.652, 19.498], [2.223, 4.878, 19.663], [7.366, 4.67, 23.212], [5.597, 4.747, 19.119], [9.113, 5.819, 23.642], [2.345, 8.933, 15.576], [0.365, 4.668, 23.219], [2.257, 2.073, 19.958], [5.613, 3.379, 23.584], [7.35, 3.462, 17.012], [0.365, 0.885, 21.824], [0.366, 6.134, 21.826], [2.113, 3.379, 23.589], [9.116, 7.253, 22.112], [3.856, 8.664, 21.63], [8.566, 5.043, 19.024], [3.863, 6.138, 21.825], [5.564, 7.277, 20.036], [0.095, 3.515, 18.435], [0.525, 6.092, 17.688], [2.69, 7.661, 10.708], [2.75, 4.955, 14.318], [5.263, 2.12, 19.939], [5.348, 4.689, 16.763], [1.95, 6.464, 12.4], [3.514, 4.221, 12.411], [4.363, 6.235, 9.772], [9.968, 0.977, 17.165], [1.43, 8.362, 13.826], [6.941, 6.338, 17.233], [8.133, 1.525, 16.32], [5.204, 8.775, 14.36], [8.981, 2.0, 20.025], [9.268, 3.023, 15.187], [7.283, 3.174, 19.21], [3.571, 5.897, 16.022], [5.631, 9.197, 16.657], [4.356, 3.376, 15.077], [9.022, 5.245, 16.546]]}, "notes_on_the_results": {"known_limit": "Where our DFT code holds a lanthanide's 4f shell in the core, it uses pslibrary's PAW files with an added f projector. That projector was set by agreement with VASP, so a repeat in VASP isn't wholly independent. "}, "run_times": ["melt and quench of 2 cells with the learned potential PET-MAD, 64 runs (164 atoms): 2,799 to 5,466 s each on 4 vCPUs (AMD EPYC, Intel Xeon).", "r²SCAN relaxation in our DFT code, 128 runs (164 atoms): 192 to 1,588 s each on 16 vCPUs (AMD EPYC, Intel Xeon).", "HSE06 single point in our DFT code, 4 runs (164 atoms): 889 to 1,066 s each on 16 vCPUs (Intel Xeon)."]}